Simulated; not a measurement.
{"formula": "Cd8Te7Se", "space_group": "F-43m", "property": "doping limits", "method": {"name": "r²SCAN+rVV10 supercells of the charged native defects, at one k-point, corrected for their size, and set against HSE06's band edges, with the energies of some that come near setting a limit from a larger supercell of 128 atoms", "program": "VASP 6.6.1, with our DFT code for the band edges and the permittivity, and pydefect 0.10.1 for the correction", "known_error": "Where two crystals' limits differed by 0.75 eV or more, the one with the lower value had reached the higher measured carrier density in 26 of 26 p-type pairs, mostly against three oxides, and 36 of 47 n-type ones, and in wide gaps the limits can be too hopeful by 0.7 eV or more."}, "notes": ["The limits are from vacancies of Cd, Te and Se; interstitial Cd, Te and Se; the antisites Se on Cd, Te on Cd, Cd on Se and Cd on Te. Net charges are in brackets, with any spin. With its electrons paired, each is taken at its usual charges, or, if it has none, at growing charges of both signs, up to one that is too great for it, and beyond 4 only as far as its ions' full charges lead. Unpaired electrons are tried where one of those states has a level for them. A listed state needn't be the defect's stable one anywhere in the gap, and at a high charge may include carriers that the host traps beside it. The supercell has 64 atoms, and its images lie 12.9 Å apart. There, at one mean-value k-point, away from Γ, VASP relaxed 83 defect structures with PBEsol, and then, with r²SCAN+rVV10, each defect's best at each charge that it held. A relaxation stops, often at its first step in the second functional, once it is predicted to gain under 4 meV more in the first or 8 meV in the second, and that gain is counted. One that runs out of steps may have up to 50 meV left. The size correction (after Kumagai and Oba) uses a static permittivity of 10.5.", "A limit is the Fermi level at which the first of these native defects costs nothing, and says nothing of whether a dopant dissolves or is shallow.", "The remaining notes are on the crystal's structure and ground state.", "Without spin–orbit coupling, a narrow gap in r²SCAN+rVV10 of a compound of Sb, Te, Hg or Tl can be too wide as well as too narrow.", "With spin–orbit coupling a gap in r²SCAN+rVV10 is usually too narrow, so it needn't be nearer the real one than the gap without."], "caution": "Some of these results are doubtful; see the notes after them.", "values": {"host_band_gap_eV": 1.4, "p_type_limit_above_valence_band_eV": -0.23, "n_type_limit_below_conduction_band_eV": -0.47, "growth_for_these_limits": "the best for each doping"}, "structure": {"cell": {"a": 12.931}, "sites": [["Cd", "16e", 0.1254, 0.1254, 0.1254], ["Cd", "16e", 0.6201, 0.6201, 0.6201], ["Te", "4a", 0, 0, 0], ["Te", "24g", 0.5011, 0.25, 0.25], ["Se", "4b", 0.5, 0.5, 0.5]], "relaxed_in": "r²SCAN+rVV10", "starting_structure": "an ordered model of a disordered alloy, made by putting other elements into a structure from the Materials Project or the Crystallography Open Database and relaxing it with the learned potential PET-OMat"}, "ground_state": {"method": "r²SCAN+rVV10", "program": "our DFT code", "energy_above_hull_meV_per_atom": 7, "magnetic_order": "none"}, "notes_on_the_results": {"notes": ["Aligned by the mean electrostatic potential, HSE06's valence-band top lies 0.22 eV below r²SCAN+rVV10's, and its conduction-band bottom 0.21 eV above r²SCAN+rVV10's, whose gap is 0.97 eV with the supercell's settings. These values leave out spin–orbit coupling, which narrows the ground state's gap by 0.25 eV. The chemical potentials are bounded by the crystal's competing phases, calculated in our DFT code with r²SCAN+rVV10 at 0 K. Any lower form of its own formula is ignored. These energies put the crystal 7 meV per atom above its competing phases of other formulas, which is within the functional's error, so it is taken as level with them, which narrows the chemical potentials' range or fixes them.", "With r²SCAN+rVV10, VASP also relaxed the defects that come within 0.2 eV of setting a limit in a larger supercell, of 128 atoms whose images lie 18.3 Å apart, and corrected them likewise. That changed their energies by +0.01 eV for interstitial Cd (2+), +0.02 eV for Te on Cd (2+) and −0.01 eV for the Cd vacancy (2−). The results include those changes, while the structures and the other defects' energies are the first cell's. The first cell alone gave a p-type limit of −0.23 eV and an n-type limit of −0.48 eV. In our tests, doubling the cell once more moved such defects' pinning levels by 0.03 eV on average, either way, and by 0.16 at most.", "p-type limit: −0.23 eV, counted from the valence-band top into the gap, and so inside the band. Only with the Fermi level there would interstitial Cd (2+) cost nothing. By HSE06's edges that is too near the edge to tell whether p-type doping is hindered. This is with chemical potentials, counted from the elements at 0 K, of −1.03 eV for Cd, 0.00 eV for Te and −0.42 eV for Se, in equilibrium with elemental Te, solid CdSe from the Materials Project and solid CdTe from the Materials Project.", "In that growth, with the Fermi level at the valence-band top, the formation energies, in the order in which the donors would pin it, are 0.47 eV for interstitial Cd (2+), 0.76 eV for Te on Cd (2+), 1.14 eV for the Se vacancy (2+), 1.15 eV for the Te vacancy (2+), 1.37 eV for Se on Cd (2+), 2.84 eV for Cd on Te (4+), 2.72 eV for Cd on Te (3+, spin 1/2), 0.92 eV for Te on Cd (+, spin 1/2), 2.29 eV for Cd on Te (2+), 2.39 eV for Cd on Se (2+), 1.51 eV for Se on Cd (+, spin 1/2) and 2.04 eV for interstitial Cd (+, spin 1/2). Where a defect costs more at a greater charge, by these energies it never takes that charge with the Fermi level in the gap. Interstitial Cd (2+) has 4 Te at 2.85 Å and 6 Cd at 3.32 to 3.45 Å.", "n-type limit: −0.47 eV, counted from the conduction-band bottom into the gap, and so inside the band. Only with the Fermi level there would the Cd vacancy (2−) cost nothing. This is with chemical potentials, counted from the elements at 0 K, of 0.00 eV for Cd, −1.03 eV for Te and −1.45 eV for Se, in equilibrium with elemental Cd, solid CdSe from the Materials Project and solid CdTe from the Materials Project.", "In that growth, with the Fermi level at the conduction-band bottom, the formation energies, in the order in which the acceptors would pin it, are 0.94 eV for the Cd vacancy (2−), 1.87 eV for the Se vacancy (2−), 1.91 eV for the Te vacancy (2−), 4.34 eV for Cd on Se (4−), 3.64 eV for Cd on Se (3−, spin 1/2), 2.55 eV for Cd on Se (2−), 2.68 eV for Cd on Te (2−), 3.35 eV for interstitial Se (2−), 1.87 eV for the Te vacancy (−, spin 1/2), 1.93 eV for the Se vacancy (−, spin 1/2), 3.99 eV for interstitial Te (2−), 2.07 eV for Cd on Se (−, spin 1/2), 2.20 eV for Cd on Te (−, spin 1/2) and 3.48 eV for interstitial Se (−, spin 1/2). Where a defect costs more at a greater charge, by these energies it never takes that charge with the Fermi level in the gap. Around the Cd vacancy (2−), its nearest Se (at first 2.69 Å away) moves about 0.05 Å inwards, and its 3 nearest Te (at first 2.83 Å away) move about 0.3 Å inwards.", "Se on Cd (4+), Se on Cd (3+), Te on Cd (4+), Te on Cd (3+), Cd on Se (4+), Cd on Se (3+) and the Cd vacancy (−) are left out, since each doesn't hold that charge here, and takes electrons from the valence band or from distant atoms. Interstitial Te (−), Cd on Te (4−) and Cd on Te (3−) are left out, since each doesn't hold that charge here, and gives electrons to the conduction band or to distant atoms. Whether a defect holds a charge was tested only in PBEsol or r²SCAN, so a state that is left out might be held with the Fermi level between r²SCAN's band edge and HSE06's. Both limits lie beyond r²SCAN's own band edges, so such a state could pin the Fermi level sooner. A hole or an electron in a wide orbital that is made of a band's own states is taken to move with that band's edge from r²SCAN to HSE06. The formation energies above include that change, which is 0.21 eV for interstitial Cd (+, spin 1/2) and 0.21 eV for Cd on Se (3−, spin 1/2).", "The remaining notes are on the crystal's structure and ground state.", "The ground state's band edges weren't searched for again with spin–orbit coupling, so its gap with that may be too wide."]}, "run_times": {"this_property": ["Our DFT code, r²SCAN single point, 2 runs (16 atoms): 13 s (16 k-points) and 24 s (4×4×4 k-mesh) on 4 vCPUs (AMD EPYC).", "Our DFT code, r²SCAN single point with band energies, 3 runs (16 atoms): from 15 s (16 k-points, bands at 2 k-points) to 37 s (16 k-points, bands at 22 k-points) on 4 vCPUs (AMD EPYC), summing to 67 s.", "Our DFT code, HSE06 single point with band energies (16 atoms, 3×3×3 k-mesh, bands at 1 k-point): 1.8 min on 16 vCPUs (AMD EPYC).", "Our DFT code, r²SCAN DFPT Γ-point phonons, permittivity and Born charges with their ground state (16 atoms, 4×4×4 k-mesh, 6×6×6 k-mesh for the density and further k-points of its own for the field's response): 3.1 min on 16 vCPUs (AMD EPYC).", "pydefect, finite-size charge corrections, 112 runs: 2 to 5 s each on 4 vCPUs, summing to 4.7 min.", "Its runs, timed or not, include those on the perfect crystal, and any on an element, but not those behind its hull of competing phases."]}}